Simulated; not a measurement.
{"formula": "Ba3AgSb2O9", "space_group": "P-3m1", "property": "orbital make-up of the electronic states", "method": {"name": "r²SCAN, with Löwdin's projections of the states", "program": "our DFT code", "known_error": "In our tests on 61 crystals, our DFT code and VASP agreed within 0.05 eV on a centre and 1 point on a share nine times in ten, but another choice of orbitals often changes a share by 10 to 60% of itself, and typically moves a centre by 0.1 eV, or by 0.3 for an early metal's d and 0.7 for a metal's p."}, "notes": ["Our DFT code projects the states on free atoms' orbitals, made orthogonal by Löwdin's method, and our own script averages over energy, so counts and shares are approximate.", "A shell's centre is the mean energy of the middle 80% of its filled states, over all its element's atoms, and its marks are the means around their 10% and 90% points. Its count includes its share of the bonds, so a formally empty shell has one too.", "What a shell has below the lowest energy that is counted, as in the 2s bands of N, O and F, is left out, so its count can be short.", "Energies are from the Fermi level, and states are counted down to −12 eV, or −17 for Ba 5p and Sb 5s. A shell may have gaps between its marks, so its centre is a mean and needn't be a level. Weight in a distant band can pull a mark far out, and the centre too.", "Densities of states are of both spins, and are converged to about 5%, except beside narrow peaks and in dips. Those at the Fermi level are averaged over about 0.1 eV, so beside a steep edge they take in its tail.", "The rest of the states lies in shells that aren't named, such as most elements' outer s, or in no orbital, as between the atoms. Most metals' empty p shells aren't projected on, so their neighbours' counts and shares take in part of that weight.", "The empty d shell of Ba is projected on for the shares, and not for the counts.", "The d shell of Ba is wide enough to take in part of the neighbours' states, so its weight at the Fermi level can be too high.", "These states are calculated without spin–orbit coupling, which would split Ba 5p and Sb 5p.", "The remaining notes are on the crystal's structure and ground state.", "Without a U, r²SCAN can turn an insulating oxide or halide with moments into a metal.", "r²SCAN can give a metal moments that are too large, or that the real one lacks, and can choose the wrong order."], "caution": "The crystal's structure or ground state is in some doubt; see the notes after the results.", "values": {"filled_shells": {"Ag 4d": {"electrons_per_atom": 9.4, "centre_eV": -3.25, "lower_mark_eV": -5.1, "upper_mark_eV": -0.8}, "Ba 5p": {"electrons_per_atom": 5.9, "centre_eV": -11.29, "lower_mark_eV": -11.6, "upper_mark_eV": -10.4}, "Sb 5s": {"electrons_per_atom": 0.7, "centre_eV": -8.71, "lower_mark_eV": -10.1, "upper_mark_eV": -4.6}, "Sb 5p": {"electrons_per_atom": 1.1, "centre_eV": -5.4, "lower_mark_eV": -7.9, "upper_mark_eV": -2.6}, "O 2p": {"electrons_per_atom": 5.2, "centre_eV": -2.79, "lower_mark_eV": -6.3, "upper_mark_eV": -1.1}}, "states_at_the_fermi_level_per_eV_per_atom": 0.079, "mean_states_per_eV_per_atom_in_ranges_from_the_fermi_level": {"−1.5 to 0 eV": 0.56, "−0.3 to 0 eV": 0.068, "0 to 0.3 eV": null, "0 to 1.5 eV": 0.054}, "shares_at_the_fermi_level_percent": {"O 2p": 47, "Ag 4d": 43, "Sb 5p": 2, "Sb 5s": 2, "Ba 5d": 1, "the rest": 6}, "states_at_the_fermi_level_per_eV_per_atom_of_its_element": {"Ag 4d": 0.5, "Ba 5d": 0.002, "Sb 5s": 0.01, "Sb 5p": 0.012, "O 2p": 0.062}}, "structure": {"cell": {"a": 5.859, "c": 7.264}, "sites": [["Ag", "1a", 0, 0, 0], ["Ba", "1b", 0, 0, 0.5], ["Ba", "2d", "1/3", "2/3", 0.1516], ["Sb", "2d", "1/3", "2/3", 0.6636], ["O", "3f", 0.5, 0, 0.5], ["O", "6i", 0.175, 0.825, 0.8147]], "relaxed_in": "r²SCAN", "starting_structure": "a calculated one from the Alexandria database"}, "ground_state": {"method": "r²SCAN", "program": "our DFT code", "energy_above_hull_meV_per_atom": 24, "magnetic_order": "antiferromagnetic", "kind_of_order_is_decided_in_this_method": false}, "notes_on_the_results": {"notes": ["No mean is given from 0 to 0.3 eV, since so many states lie near the range's far end that the table's steps of 0.05 eV, with a slight error in the Fermi level, could change it by over a tenth.", "Within 1.5 eV of the Fermi level the density of states, per eV and atom and averaged over about 0.1 eV, is highest (1.36) at −1.10 eV. It stays above half of that from −1.68 to −0.93 eV, which reaches beyond those 1.5 eV. Within 1.5 eV of the Fermi level it is lowest (0.004) at +0.55 eV.", "The remaining notes are on the crystal's structure and ground state.", "The magnetic order is undecided, since the lowest states are too close to rank with confidence.", "The Ag ions lie on a symmetry axis and, by a rough count from the net moment, may have their d level partly filled, and no run started from a Jahn–Teller distortion that alternates from ion to ion. So r²SCAN could have missed a gap that needs such a distortion, or an order of the orbitals or charges."]}, "run_times": {"this_property": ["Our DFT code, r²SCAN single point with density of states, 2 runs (30 atoms, 147 k-points, 845-point k-mesh for the density of states, spin-polarised): 77 to 83 s each on 16 vCPUs (AMD EPYC).", "Of these, the runs added for the analysis of the shells (methods run: r²SCAN) used 22 vCPU-minutes.", "Of these, the runs added for the analysis of the Fermi level (methods run: r²SCAN) used 21 vCPU-minutes.", "A calculation may also rest on runs that weren't added for it."]}}